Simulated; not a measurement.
{"step": "the O vacancy + H₂ → 2 H on its cations", "site": "a vacancy of O", "place": "1.6 Å into the amorphous In₂O₃ from interface 2, amorphous In₂O₃ over amorphous HfO₂", "stack": "amorphous HfO₂ on amorphous In₂O₃", "series": ["the reactions of one O vacancy (at O63, a vacancy of O) in a stack of amorphous HfO₂ on amorphous In₂O₃, by the reagent", "the step the O vacancy + H₂ → 2 H on its cations, at the O vacancy of amorphous In₂O₃ in a stack of amorphous HfO₂ on amorphous In₂O₃, by its depth at interface 2, amorphous In₂O₃ over amorphous HfO₂"], "model": "The clean cell has 250 atoms and is 11.0 × 11.0 Å in the plane. It repeats 14 Å of amorphous In₂O₃ and 12 Å of amorphous HfO₂, with no vacuum. The periodic stack has 14 Å of amorphous In₂O₃ and 12 Å of amorphous HfO₂, with two abrupt interfaces and no hydrogen. Both glasses were melted and quenched together, with walls to keep their cations from mixing, on the learned potential NEP89, and then annealed on the learned potential PET-MAD, while a restraint kept the layers from polarising along the normal. This one was chosen from 8 that r²SCAN relaxed, by their energies, gaps, built-in fields and odd coordinations. r²SCAN aged it by keeping whichever of 420 local disturbances lowered it without ordering the glass further, and relaxed its atoms and its period at a fixed area. It is one model of many possible local structures.", "method": "Plane-wave PAW DFT in our DFT code, with waves that fade out about a cutoff of 510 eV and end at 561, the one k-point (¼, ¼, ¼) and 0.01 eV of Gaussian smearing. A model of springs sketched routes for this step, with its possible partners and the sides from which they meet. PET-MAD and another learned potential followed those, and proposed 5 routes. The meta-GGA r²SCAN took a single point at each one's top, and relaxed the ends of each, with all atoms free in a fixed lattice. It ran a climbing-image nudged elastic band of five inner images on 4 of them, and the one with about the lowest top is given, with a preference for the named bonds and for low ends. The screened hybrid HSE06 then relaxed that route's ends and band again. The values in the double range-separated hybrid HISS are single points on HSE06's structures. The values in r²SCAN+rVV10 and the GGA RPBE are single points on r²SCAN's structures. The periodic images of each stage's fitted dipole are removed by this study's own model of layered dielectrics. Every functional's start, top and end were solved with a search for lower electronic states. This is one step at one site of one model, and another mechanism can be lower. The energies have no vibrations, tunnelling or temperature.", "known_errors": "Against 10 measured activation energies of H₂'s reaction with dangling bonds and of the H's loss, with zero-point terms, HSE06 was 0.35 eV off on average (16% of their size). That missed our marks, but beat predicting no change between like cases. The others' mean misses were: HISS 0.36 eV (17%), r²SCAN 0.39 eV (18%). At the Si and Ge of a channel, its barriers counted from H₂ in the gas were on average 0.33 eV too low (21%), and its energies to free an H atom 0.48 eV too high (18%). Some of the measured barriers count from H₂ dissolved in the oxide, which could move that first error by 0.1 eV (6%) either way. Those are all in Si, SiGe, SiC or SiO₂, and no other material's, passivant's or step's energy was checked. In 162 cases drawn at random, a wider search from another seed found a top over 0.1 eV lower in r²SCAN for 11, by up to 1.05 eV (65% of its barrier). In 124 cases, VASP's r²SCAN barrier on the same structures differed by 0.01 eV on average (0.9%). A site alone was relaxed once from the clean stack's structure, with no search for lower forms. ", "notes": ["In HSE06 and r²SCAN an atom over 5 Å away moves by over 0.4 Å between the ends, so the energies may include a change in the stack itself.", "The two paths differ in whether In32–O80, In37–O53 and Hf138–O215 change, so some of the functionals' spread may come from that.", "In HSE06, HISS, r²SCAN, r²SCAN+rVV10 and RPBE the start has two electrons in the stack's own bands, or on atoms further from the site. Its energy then may depend on this thin cell, so no barrier or reaction energy uses it."], "conventions": "The reaction energy is the end's less the start's. Each is this route's own local minimum, with the reactants or the products side by side, and their lowest form can lie well under it. Atoms keep their numbers in the clean stack, but for added ones and the site's own H, which follow those, and z runs across the layers. Each near atom is given in one periodic image, so a bond may cross the cell's edge. An IAO charge is an atom's charge in our DFT code's intrinsic atomic orbitals.", "bonds_in_HSE06": {"broken": ["In9–O94", "In28–O125", "In33–O184", "In42–O209", "Hf138–O227", "H251–H252"], "formed": ["In9–H251", "In25–H252", "In26–H252", "In32–O80", "In37–O53", "In39–O125", "In40–H251", "In42–O81", "In42–O94"]}, "reverse_barrier_eV": {"HSE06": 0.87, "HISS": 1.08, "r²SCAN": 0.8, "r²SCAN+rVV10": 0.78, "RPBE": 0.58}, "eV over the neutral site alone and H₂ in the gas": {"top": {"HSE06": 1.78, "HISS": 1.62}, "end": {"HSE06": 0.9, "HISS": 0.54}}, "paths": {"HSE06": {"distance_along_it_angstrom": [0.0, 0.76, 1.59, 2.32, 3.04, 3.7, 4.32], "uncorrected_energy_eV": [0.0, 0.07, 0.24, 0.85, 1.17, 0.46, 0.3], "lengths_angstrom": {"In9–O94": [2.09, 2.1, 2.14, 2.43, 2.61, 2.6, 2.64], "In9–H251": [2.55, 2.51, 2.48, 2.46, 2.07, 1.81, 1.81], "In25–H252": [2.38, 2.39, 2.37, 2.23, 1.93, 1.82, 1.91], "In26–H251": [2.53, 2.51, 2.49, 2.47, 2.43, 2.57, 2.7], "In26–H252": [2.29, 2.28, 2.26, 2.29, 2.3, 2.17, 1.93], "In28–O125": [2.29, 2.4, 2.74, 2.8, 2.84, 2.84, 2.84], "In32–O80": [2.66, 2.62, 2.55, 2.46, 2.36, 2.33, 2.32], "In33–O184": [2.32, 2.44, 2.74, 2.85, 2.91, 2.94, 3.01], "In37–O53": [2.63, 2.54, 2.48, 2.33, 2.24, 2.25, 2.26], "In39–O125": [3.13, 2.84, 2.37, 2.29, 2.26, 2.27, 2.27], "In40–H251": [2.55, 2.57, 2.66, 2.71, 2.34, 2.06, 1.94], "In42–O81": [2.92, 2.73, 2.49, 2.48, 2.48, 2.46, 2.44], "In42–O94": [3.07, 2.99, 2.8, 2.3, 2.12, 2.15, 2.12], "In42–O209": [2.29, 2.4, 2.6, 2.64, 2.68, 2.69, 2.7], "Hf138–O227": [2.71, 2.94, 3.1, 3.15, 3.14, 3.12, 3.14], "H251–H252": [0.77, 0.77, 0.77, 0.77, 0.99, 1.77, 2.01]}}, "r²SCAN": {"distance_along_it_angstrom": [0.0, 0.42, 1.34, 2.26, 3.31, 3.92, 4.48], "uncorrected_energy_eV": [0.0, 0.02, 0.06, 0.22, 1.21, 0.57, 0.41], "lengths_angstrom": {"In9–O94": [2.11, 2.1, 2.12, 2.16, 2.49, 2.51, 2.52], "In9–H251": [2.52, 2.46, 2.5, 2.42, 2.07, 1.83, 1.84], "In25–H252": [2.4, 2.4, 2.4, 2.38, 1.93, 1.83, 1.9], "In26–H251": [2.51, 2.44, 2.5, 2.48, 2.4, 2.53, 2.63], "In26–H252": [2.28, 2.22, 2.26, 2.23, 2.28, 2.11, 1.93], "In28–O125": [2.29, 2.28, 2.38, 2.73, 2.84, 2.85, 2.85], "In33–O184": [2.31, 2.3, 2.41, 2.78, 2.9, 2.93, 3.01], "In39–O125": [3.14, 3.15, 2.85, 2.38, 2.28, 2.28, 2.28], "In40–H251": [2.54, 2.87, 2.54, 2.6, 2.31, 2.02, 1.92], "In42–O81": [2.86, 2.87, 2.65, 2.41, 2.41, 2.4, 2.4], "In42–O94": [3.0, 3.01, 2.88, 2.67, 2.15, 2.15, 2.14], "In42–O209": [2.31, 2.3, 2.43, 2.64, 2.71, 2.73, 2.72], "Hf138–O215": [3.22, 3.24, 3.01, 2.76, 2.78, 2.8, 2.8], "Hf138–O227": [2.73, 2.7, 2.96, 3.15, 3.17, 3.15, 3.16], "H251–H252": [0.76, 0.76, 0.77, 0.77, 1.0, 1.73, 2.01]}}}, "hydrogen's_vibrations_in_r²SCAN": {"moving_atoms_with_all_others_held": ["H251", "H252"], "harmonic_modes_per_cm": {"start": [363, 510, 660, 752, 1020, 3939], "top": ["678i", 484, 940, 943, 1023, 1254], "end": [592, 676, 748, 1248, 1385, 1515], "H₂ in the gas": [4437]}, "zero_point_energy_to_add_eV": {"barrier": {"H": -0.161, "D": -0.114}, "top_over_H₂_in_the_gas": {"H": 0.01, "D": 0.01}, "reverse_barrier": {"H": -0.094, "D": -0.067}, "reaction_energy": {"H": -0.067, "D": -0.047}}}, "rates": {"about": "Estimates as (kT/h) exp(−barrier/kT), with any zero-point term above, and with no entropy or tunnelling. They are for atoms that already lie as at that end, so the supply of a reactant isn't in them. A barrier under 0.15 eV has none, nor has a path with no top between its ends, or an end that is held or that lies over a dip. The isotope ratio is from the harmonic partition functions of the modes above. An error of 0.1 eV is a factor of 18 at 125 °C, and of 6 at 400 °C.", "reverse at 125 °C": {"log10_per_second": {"HSE06": 3.1, "HISS": 0.4, "r²SCAN": 4.0, "r²SCAN+rVV10": 4.2, "RPBE": 6.8}, "spread_in_decades": 6.4, "rate_over_that_with_D_for_every_moving_H": 2.3}, "reverse at 400 °C": {"log10_per_second": {"HSE06": 7.3, "HISS": 5.8, "r²SCAN": 7.9, "r²SCAN+rVV10": 8.0, "RPBE": 9.5}, "spread_in_decades": 3.7, "rate_over_that_with_D_for_every_moving_H": 1.7}}, "electrons_in_HSE06": {"gap of amorphous In₂O₃, eV": 2.04, "start": {"iao_charges": {"H251": -0.01, "H252": 0.08, "In9": 1.18, "In25": 1.14, "In26": 1.19, "In40": 1.2}}, "top": {"iao_charges": {"H251": 0.0, "H252": -0.13, "In9": 0.86, "In25": 1.07, "In26": 1.18, "In40": 1.06}, "localised orbitals over the valence edge of amorphous In₂O₃": [{"eV": 2.27, "spin": "both", "filling": 1.0, "largest_shares": {"H252": 0.16, "H251": 0.15, "In9": 0.14, "O94": 0.11}}]}, "end": {"iao_charges": {"H251": -0.2, "H252": -0.23, "In9": 1.11, "In25": 1.08, "In26": 1.12, "In40": 1.15}, "localised orbitals over the valence edge of amorphous In₂O₃": [{"eV": 0.66, "spin": "both", "filling": 1.0, "largest_shares": {"H252": 0.24, "H251": 0.12, "O110": 0.12, "O94": 0.1}}]}}, "ends_in_HSE06": {"start": [{"atom": "H251", "bonds_angstrom": {"H252": 0.766}}, {"atom": "H252", "bonds_angstrom": {"H251": 0.766}}, {"atom": "In9", "bonds_angstrom": {"O94": 2.094, "O211": 2.096, "O53": 2.12, "O71": 2.161, "O213": 2.165}}, {"atom": "In25", "bonds_angstrom": {"O77": 2.028, "O53": 2.065, "O80": 2.099, "O182": 2.117, "O192": 2.219}}, {"atom": "In26", "bonds_angstrom": {"O114": 2.084, "O75": 2.098, "O110": 2.098, "O99": 2.159, "O176": 2.236}}, {"atom": "In40", "bonds_angstrom": {"O94": 2.031, "O221": 2.085, "O179": 2.13, "O199": 2.134, "O192": 2.162}}], "end": [{"atom": "H251", "bonds_angstrom": {"In9": 1.808, "In40": 1.944}, "bond_angles_degrees": [124.2]}, {"atom": "H252", "bonds_angstrom": {"In25": 1.908, "In26": 1.929}, "bond_angles_degrees": [169.5]}, {"atom": "In9", "bonds_angstrom": {"H251": 1.808, "O211": 2.098, "O213": 2.154, "O53": 2.177, "O71": 2.194}}, {"atom": "In25", "bonds_angstrom": {"H252": 1.908, "O53": 2.094, "O77": 2.166, "O182": 2.17, "O80": 2.212, "O192": 2.214}}, {"atom": "In26", "bonds_angstrom": {"H252": 1.929, "O110": 2.098, "O114": 2.11, "O75": 2.189, "O99": 2.252, "O176": 2.291}}, {"atom": "In40", "bonds_angstrom": {"H251": 1.944, "O94": 2.109, "O221": 2.113, "O179": 2.162, "O199": 2.184, "O192": 2.281}}]}, "near_atoms_in_HSE06_angstrom": {"start": {"H252": [-0.33, 0.05, -0.39], "H251": [-0.1, 0.7, -0.07], "In25": [2.05, -0.08, -0.38], "O110": [-1.23, -1.54, -0.55], "In26": [-2.22, -0.33, 0.85], "O80": [1.68, -1.06, 1.44], "O53": [1.89, 1.77, 0.5], "O192": [1.49, 0.81, -2.33], "In9": [0.23, 2.97, 1.04], "In40": [-0.31, 2.0, -2.25], "O182": [1.79, -1.84, -1.53], "In33": [0.28, -2.95, -0.2], "O221": [-0.87, 0.15, -3.05], "O99": [-1.42, -0.75, 2.81], "O176": [-2.95, 0.48, -1.1], "O71": [0.36, 1.78, 2.83], "O114": [-2.72, 1.57, 1.57], "Hf154": [-2.25, -1.19, -2.41], "In37": [2.25, 0.65, 2.86], "In32": [0.15, -2.22, 3.27], "O94": [-1.1, 2.85, -0.58], "O77": [3.84, 0.55, -1.11], "In36": [-3.23, 2.58, -0.3], "O75": [-4.03, -1.16, 1.52], "O179": [0.97, 3.68, -2.49], "O211": [1.55, 4.44, 0.35], "O213": [-0.65, 4.28, 2.52], "O62": [4.49, -1.97, -0.02], "In41": [-3.25, -1.62, 3.57], "O184": [2.31, -4.04, -0.1], "O199": [-0.96, 2.53, -4.21], "In45": [0.72, 3.48, 4.1], "O209": [-3.03, 4.38, 0.97], "Hf138": [1.38, 5.33, -1.42], "Hf148": [0.42, 4.17, -4.4], "In42": [-2.46, -5.41, -0.89], "O227": [0.57, -4.82, -3.87], "O81": [-1.48, 4.94, -3.56], "O125": [-3.18, 5.25, 3.53], "In39": [-1.24, -4.37, 5.56], "In28": [-4.85, 5.05, 1.97]}, "top, those over 0.1 Å from the start": {"H252": [0.0, 0.0, 0.0], "H251": [-0.2, 0.97, -0.04], "In25": [1.91, -0.14, -0.29], "O110": [-1.46, -1.58, -0.62], "In26": [-2.14, -0.23, 0.79], "O80": [1.72, -1.16, 1.63], "O53": [2.08, 1.59, 0.86], "In9": [0.16, 2.77, 0.92], "In40": [-0.43, 2.09, -2.08], "O182": [1.74, -1.94, -1.45], "In33": [0.03, -2.96, -0.42], "O176": [-3.02, 0.57, -1.1], "O71": [0.35, 1.71, 2.92], "Hf154": [-2.33, -1.07, -2.46], "In32": [0.21, -2.24, 3.1], "O94": [-1.53, 3.47, -0.94], "O77": [3.74, 0.5, -1.06], "In36": [-3.35, 2.64, -0.3], "O75": [-3.91, -1.22, 1.42], "O211": [1.61, 4.26, 0.44], "O213": [-0.53, 4.23, 2.45], "In41": [-3.24, -1.73, 3.38], "O184": [2.6, -4.28, -0.08], "O209": [-3.03, 4.42, 1.19], "Hf138": [1.58, 5.22, -1.32], "In42": [-2.34, -5.6, -1.21], "O227": [0.45, -4.75, -4.06], "O125": [-2.77, 5.28, 3.83], "In39": [-1.43, -4.58, 5.25]}, "end, those over 0.1 Å from the start": {"H252": [-0.06, -0.26, 0.39], "H251": [-0.28, 1.63, -0.26], "In25": [1.73, -0.1, -0.24], "O110": [-1.6, -1.7, -0.68], "In26": [-1.95, -0.22, 0.76], "O80": [1.79, -1.16, 1.7], "O53": [2.03, 1.63, 0.9], "O192": [1.4, 0.81, -2.23], "In9": [0.2, 2.81, 1.03], "In40": [-0.48, 2.09, -2.14], "O182": [1.71, -1.92, -1.41], "In33": [-0.02, -2.97, -0.46], "O176": [-2.97, 0.58, -1.12], "O71": [0.34, 1.74, 2.94], "O114": [-2.63, 1.62, 1.54], "Hf154": [-2.37, -1.07, -2.47], "In37": [2.35, 0.62, 2.9], "In32": [0.26, -2.23, 3.07], "O94": [-1.48, 3.47, -0.9], "O77": [3.67, 0.53, -0.98], "O75": [-3.82, -1.17, 1.41], "O211": [1.57, 4.29, 0.44], "O213": [-0.54, 4.24, 2.46], "O62": [4.61, -1.95, -0.03], "In41": [-3.19, -1.72, 3.38], "O184": [2.64, -4.32, -0.09], "O199": [-1.05, 2.59, -4.19], "O209": [-3.03, 4.4, 1.2], "Hf138": [1.58, 5.21, -1.33], "In42": [-2.33, -5.62, -1.22], "O227": [0.43, -4.76, -4.07], "O81": [-1.57, 4.98, -3.51], "O125": [-2.78, 5.26, 3.84], "In39": [-1.43, -4.58, 5.25]}}, "other_routes_in_r²SCAN": ["It came to the given one's energies again.", "It came to the given one's energies again.", "Its top lies 0.12 eV over the given one's."], "run_times": ["r²SCAN relaxation in our DFT code (250 atoms): 114 s on 16 vCPUs (AMD EPYC).", "r²SCAN single point with a search for lower states in our DFT code, 5 runs (249 to 251 atoms): 163 to 220 s each on 32 vCPUs (AMD EPYC).", "sketches of the reaction's routes from a model of springs: 3 s on 2 vCPUs (Intel Xeon).", "searches for saddles and their ends with a learned potential, and not DFT (251 atoms): 47 s on one shared H100.", "r²SCAN single point in our DFT code, 5 runs (251 atoms): 58 to 87 s each on 16 vCPUs (AMD EPYC, Intel Xeon).", "r²SCAN relaxation of a reaction's end in our DFT code, 11 runs (249 to 251 atoms): 163 to 448 s each on 16 vCPUs (AMD EPYC, Intel Xeon).", "search of the reaction's routes with the learned potential PET-MAD (251 atoms): 1,286 s on 16 vCPUs (AMD EPYC).", "r²SCAN elastic band in our DFT code, 4 runs (251 atoms): 871 to 1,804 s each on 32 vCPUs (AMD EPYC, Intel Xeon).", "HSE06 relaxation in our DFT code (250 atoms): 29 s on one H200.", "HSE06 single point with a search for lower states in our DFT code, 5 runs (249 to 251 atoms): 55 to 64 s each on one H200.", "HSE06 relaxation of a reaction's end in our DFT code, 3 runs (249 to 251 atoms): 19 to 39 s each on one H200.", "HSE06 elastic band in our DFT code (251 atoms): 178 s on one H200.", "HISS single point with a search for lower states in our DFT code, 5 runs (249 to 251 atoms): 74 to 91 s each on one H200.", "RPBE single point with a search for lower states in our DFT code, 5 runs (249 to 251 atoms): 85 to 293 s each on 32 vCPUs (AMD EPYC, Intel Xeon).", "r²SCAN+rVV10 single point with a search for lower states in our DFT code, 5 runs (249 to 251 atoms): 121 to 401 s each on 32 vCPUs (AMD EPYC, Intel Xeon).", "r²SCAN displacements of hydrogen in our DFT code, 3 runs (251 atoms): 451 to 732 s each on 16 vCPUs (AMD EPYC, Intel Xeon)."]}